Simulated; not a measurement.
{"reaction": "GeCl2(OMe2) → GeCl2 + Me2O", "what": "Loss of OMe2 from dichloro(dimethyl ether)germanium as a neutral molecule, in the gas", "ligands": {"OMe2": "dimethyl ether"}, "about": "Each species is calculated as one uncharged molecule in vacuum, in its lowest form found, whatever its form in a real solid, liquid or vapour. Molecules are chosen to fill series, and some have never been made.", "series": ["Loss of OMe2 from MCl2(OMe2) as a neutral molecule, in the gas", "Loss of L from GeCl2L as a neutral molecule, in the gas"], "method": {"program": "The DFT code, in Gaussian basis sets, with all electrons and scalar relativity (X2C).", "structures": "Shapes, conformers and spins were searched with the learned potential OrbMol-v2. The lowest few of each spin were then relaxed in PBE0-D3(BJ), which also gave the harmonic vibrations. That used x2c-TZVPPall on C and H, and the energies' basis on other atoms.", "energies": "Single points on those structures, each with a search for lower electronic states, in x2c-TZVPPall (quadruple zeta from K on) with added diffuse functions, and with no counterpoise correction. Open shells are unrestricted, and so is a singlet where that lowers it. Each species has the spin that is lowest in ωB97M-V, which is the main method. ωB97M(2) is a double hybrid.", "CCSD(T)": "On restricted Hartree–Fock orbitals, in x2c-TZVPPall, plus MP2's change on going to x2c-QZVPPall with added diffuse functions. Hf to Hg instead have cc-pwCVTZ-PP and cc-pwCVQZ-PP, with core potentials. The valence is correlated, with any shells just under it, and the rest is frozen. It isn't extrapolated to a complete basis.", "thermal_terms": "An ideal gas at 1 bar, of rigid rotors with PBE0-D3(BJ)'s unscaled harmonic vibrations. The entropy of modes under about 100 cm⁻¹ is damped by Grimme's formula. Only one conformer counts, so entropies and free energies of floppy molecules are rough. All the methods share these terms, and the spin–orbit shift.", "charges_and_bond_orders": "Intrinsic charges and spin populations come from the DFT code's own form of intrinsic atomic orbitals, and bond orders are Wiberg–Mayer indices in similar orbitals.", "spin_orbit_coupling": "Only degenerate radicals' first-order lowering is counted, from their PBE0 orbitals, or for a free atom from the DFT code's built-in PBE atom."}, "check_against_measurements": "This reaction counts as unchecked, as the check had too few cases like it. On 25 measured binding enthalpies of neutral ligands (mostly CO on transition metals, and amines and ethers on group 13), ωB97M-V is off by a mean of 13 kJ/mol (12%), and misses the marks that were set beforehand.", "check_of_the_search": "Of 139 random reactions that were searched again, with 2.5 times the effort and other random starts, 0 of 263 species and 2 of 32 saddles came out over 4 kJ/mol lower. The largest fall in a barrier was 41 kJ/mol (13%). The reaction enthalpies moved by a mean of 0.1 kJ/mol (0.04%). That leaves out 1 whose repeat hadn't ended.", "products_less_reactants": {"enthalpy_at_298_K_kJ_per_mol": {"ωB97M-V": 65.0, "PBE0-D3(BJ)": 61.7, "r²SCAN-D4": 64.6, "ωB97M(2)": 66.0, "CCSD(T)": 64.3}, "agreement": "The 5 values agree on its sign. They span 4 kJ/mol, or 7% of ωB97M-V's.", "its_parts_kJ_per_mol": {"ωB97M-V electronic energy": 72.0, "spin–orbit shift": 0.0, "PBE0-D3(BJ) zero-point energy": -6.3, "heating to 298 K": -0.7}, "PBE0-D3(BJ)_entropy_at_298_K_J_per_mol_K": 147, "ωB97M-V_Gibbs_energy_at_1_bar_kJ_per_mol": {"298 K": 21, "500 K": -10, "700 K": -39}, "D3(BJ)_dispersion's_part_of_PBE0's_value_kJ_per_mol": 14.0}, "the_broken_bond_in_PBE0-D3(BJ)": {"ligand": "OMe2", "distances_Å": {"Ge–O": 2.21}, "bond_order": 0.33, "relaxed_force_constant_N_per_m": 45, "ligand's_intrinsic_charge_e": 0.18, "ligand's_Bader_charge_e": 0.06, "electronic_energy_to_part_the_unrelaxed_fragments_kJ_per_mol": 75, "their_relaxation_afterwards_kJ_per_mol": {"the rest": -3, "the ligand": -3}}, "ceilings_on_the_rate": {"method": "A rough ceiling, as no path was searched: the equilibrium constant, times the rate at which the two products would rejoin if every collision of hard spheres 5 Å across did so, and at most kT/h. A barrier to rejoining, a change of spin or the need to line up makes the real rate lower, perhaps by powers of ten. It's the forward rate alone, in the high-pressure limit, so a small molecule at a reactor's pressure can be far slower, and a surface far faster. The rates aren't checked against measurements, and an error of 10 kJ/mol changes one 8-fold at 300 °C. The methods share their entropies, whose error can be tenfold too, and isn't in the spread.", "200 °C": {"log10_of_the_rate_per_s": {"ωB97M-V": 10.4, "PBE0-D3(BJ)": 10.8, "r²SCAN-D4": 10.5, "ωB97M(2)": 10.3, "CCSD(T)": 10.5}, "spread_across_methods_in_powers_of_ten": 0.5, "in_ωB97M-V": {"set_by": "the products' parting", "ΔH_kJ_per_mol": 62, "log10_of_the_prefactor_of_exp(−ΔH/RT)_per_s": 17.3}}, "300 °C": {"log10_of_the_rate_per_s": {"ωB97M-V": 11.6, "PBE0-D3(BJ)": 11.9, "r²SCAN-D4": 11.7, "ωB97M(2)": 11.5, "CCSD(T)": 11.7}, "spread_across_methods_in_powers_of_ten": 0.4, "in_ωB97M-V": {"set_by": "the products' parting", "ΔH_kJ_per_mol": 61, "log10_of_the_prefactor_of_exp(−ΔH/RT)_per_s": 17.1}}, "400 °C": {"log10_of_the_rate_per_s": {"ωB97M-V": 12.5, "PBE0-D3(BJ)": 12.7, "r²SCAN-D4": 12.5, "ωB97M(2)": 12.4, "CCSD(T)": 12.5}, "spread_across_methods_in_powers_of_ten": 0.3, "in_ωB97M-V": {"set_by": "the products' parting", "ΔH_kJ_per_mol": 59, "log10_of_the_prefactor_of_exp(−ΔH/RT)_per_s": 17.0}}}, "species": [{"species": "GeCl2(OMe2)", "name": "dichloro(dimethyl ether)germanium", "formula": "C2H6Cl2GeO", "spin": "singlet", "starts_relaxed": {"by the learned potential": 40, "by DFT, until clearly higher": 1}, "in_PBE0-D3(BJ)": {"bonds_to_the_centre": [{"ligand": "Cl", "count": 1, "distances_Å": {"Ge–Cl": 2.237}, "bond_order": 0.88, "relaxed_force_constant_N_per_m": 164, "ligand's_intrinsic_charge_e": -0.39}, {"ligand": "Cl", "count": 1, "distances_Å": {"Ge–Cl": 2.221}, "bond_order": 0.91, "relaxed_force_constant_N_per_m": 176, "ligand's_intrinsic_charge_e": -0.37}, {"ligand": "OMe2", "count": 1, "distances_Å": {"Ge–O": 2.21}, "bond_order": 0.33, "relaxed_force_constant_N_per_m": 45, "ligand's_intrinsic_charge_e": 0.18}], "angles_degrees": {"Cl–Ge–Cl": [100], "Cl–Ge–O": [90, 92]}, "centre's_charge_e": {"intrinsic": 0.58, "Bader": 1.17}, "dipole_moment_D": 4.85, "highest_filled_level_eV": -7.34, "orbital_gap_eV": 6.2, "zero_point_energy_kJ_per_mol": 221.5, "entropy_at_298_K_J_per_mol_K": 413, "strongest_harmonic_infrared_bands_[cm⁻¹,km/mol]": [[343, 101], [372, 47], [921, 84], [1104, 58], [3047, 58]], "atoms_Å": "Ge 0.000 0.000 0.000; Cl 0.709 2.120 0.100; Cl -1.195 0.098 -1.870; C 2.164 0.105 -2.317; O 1.835 -0.559 -1.099; C 2.945 -0.634 -0.212; H 2.960 -0.451 -2.817; H 2.483 1.129 -2.112; H 1.266 0.113 -2.929; H 2.609 -1.145 0.689; H 3.299 0.368 0.042; H 3.744 -1.210 -0.683"}}, {"species": "GeCl2", "name": "germanium dichloride", "formula": "Cl2Ge", "spin": "singlet", "spins_tried": ["singlet", "triplet"], "starts_relaxed": {"by the learned potential": 14, "by DFT, until clearly higher": 7}, "in_PBE0-D3(BJ)": {"bonds_to_the_centre": [{"ligand": "Cl", "count": 2, "distances_Å": {"Ge–Cl": 2.182}, "bond_order": 1.04, "relaxed_force_constant_N_per_m": 213, "ligand's_intrinsic_charge_e": -0.31}], "angles_degrees": {"Cl–Ge–Cl": [100]}, "centre's_charge_e": {"intrinsic": 0.61, "Bader": 1.14}, "dipole_moment_D": 2.1, "highest_filled_level_eV": -8.22, "orbital_gap_eV": 5.13, "zero_point_energy_kJ_per_mol": 5.6, "entropy_at_298_K_J_per_mol_K": 296, "strongest_harmonic_infrared_bands_[cm⁻¹,km/mol]": [[155, 2], [380, 124], [403, 49]], "atoms_Å": "Ge 0.000 0.000 0.000; Cl 1.237 0.302 -1.771; Cl 1.312 -1.291 1.171"}}, {"species": "Me2O", "name": "dimethyl ether", "formula": "C2H6O", "smiles": "COC", "spin": "singlet"}], "run_times": ["search over shapes, conformers and spins, with the learned potential OrbMol-v2, 3 runs (3 to 12 atoms): 13 to 67 s each on 4 vCPUs (AMD EPYC).", "PBE0-D3(BJ) relaxations and vibrations, in the DFT code, 3 runs (3 to 12 atoms): 11 to 161 s each on 4 vCPUs (AMD EPYC).", "single points in four functionals, with PBE0's charges and bond orders, in the DFT code, 3 runs (3 to 12 atoms): 13 to 68 s each on 4 vCPUs (AMD EPYC).", "CCSD(T) in a triple-zeta basis, and MP2 in a quadruple-zeta one, in the DFT code (12 atoms): 87 s on 16 vCPUs (AMD EPYC).", "CCSD(T) in a triple-zeta basis, and MP2 in a quadruple-zeta one, in the DFT code (3 atoms): 6 s on 4 vCPUs (AMD EPYC).", "CCSD(T) in a triple-zeta basis, and MP2 in a quadruple-zeta one, in the DFT code (9 atoms): 9 s on 8 vCPUs (AMD EPYC).", "PBE0-D3(BJ) single points of the two unrelaxed fragments, in the DFT code (3 atoms): 8 s on 4 vCPUs (AMD EPYC)."]}